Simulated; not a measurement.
{"formula": "C14H12CdN8S2", "space_group": "C2/c", "property": "spin–orbit splittings at the band edges", "method": {"name": "r²SCAN with spin–orbit coupling", "program": "dft", "known_error": "In our tests on 11 semiconductors with no atom heavier than tellurium, r²SCAN's split-off energies were typically 5% under the measured ones (in Carrier and Wei, arXiv:cond-mat/0403409), while its gaps are usually too narrow, and its spin splittings have had only one test against measurement (Sakano et al., arXiv:1205.3005)."}, "notes": ["The bands, and so the gap, were made self-consistent with spin–orbit coupling, with no atom moved.", "The crystal has an inversion, which with time reversal keeps every level twofold, so no band's spins are split.", "Coordinates of k are in the reciprocal axes of the conventional cell.", "The remaining notes are on the crystal's structure and ground state.", "The gap in r²SCAN+rVV10 is typically 20 to 30% too narrow, by our tests."], "structure": {"cell": {"a": 22.763, "b": 9.364, "c": 7.83, "beta": 98.79}, "sites": [["Cd", "4c", 0.25, 0.25, 0], ["C", "8f", 0.0216, 0.1362, 0.4726], ["C", "8f", 0.0313, 0.12, 0.9606], ["C", "8f", 0.0463, 0.2829, 0.4515], ["C", "8f", 0.0527, 0.0154, 0.4329], ["C", "8f", 0.1371, 0.4389, 0.804], ["C", "8f", 0.1369, 0.2404, 0.6755], ["C", "8f", 0.2144, 0.0797, 0.3493], ["N", "8f", 0.0906, 0.4472, 0.6811], ["N", "8f", 0.0912, 0.3191, 0.6003], ["N", "8f", 0.1668, 0.3134, 0.8059], ["N", "8f", 0.2406, 0.0138, 0.9263], ["H", "8f", 0.0121, 0.3651, 0.4459], ["H", "8f", 0.0557, 0.2139, 0.9304], ["H", "8f", 0.0673, 0.2895, 0.3352], ["H", "8f", 0.0934, 0.0276, 0.3779], ["H", "8f", 0.1511, 0.4755, 0.3931], ["H", "8f", 0.1473, 0.1342, 0.6356], ["S", "8f", 0.1774, 0.2103, 0.2451]], "relaxed_in": "r²SCAN+rVV10", "starting_structure": "a measured one from the Crystallography Open Database"}, "values": {"r²SCAN_gap_without_the_coupling_eV": 3.78, "r²SCAN_gap_with_the_coupling_eV": 3.78, "valence_top_at": "near k = (0.5, 0, −0.42)", "conduction_bottom_at": "near k = (0.92, 0.42, 0)", "valence_spin_splitting_meV": 0, "valence_spin_splitting_coefficient_α_eV_Å": 0, "conduction_spin_splitting_meV": 0, "conduction_spin_splitting_coefficient_α_eV_Å": 0}, "ground_state": {"method": "r²SCAN+rVV10", "program": "dft", "energy_above_hull_meV_per_atom": 236, "magnetic_order": "none"}, "notes_on_the_results": {"notes": ["Without the coupling, neither edge is a threefold level that lies clear of the other bands, so no split-off energy is given."]}, "run_times": {"this_property": ["r²SCAN single point, 2 runs (74 atoms): 10 s (15 k-points) and 20 s (60 k-points) on 16 vCPUs (Intel Xeon).", "r²SCAN single point with band energies, 2 runs (74 atoms, 15 k-points): 27 s (bands at 55 k-points) and 35 s (bands at 60 k-points) on 16 vCPUs (Intel Xeon).", "r²SCAN+SOC single point with band energies (74 atoms, 15 k-points, with a search for the band edges over many further k-points): 59 s on 16 vCPUs (Intel Xeon).", "Together these used 40 vCPU-minutes."]}}